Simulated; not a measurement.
{"formula": "CrSb3S8", "space_group": "R-3m", "property": "one free layer's structure and bands, and the energy to peel it off the crystal", "method": {"name": "r²SCAN+rVV10", "program": "dft", "known_error": "Layers with moments or a Hubbard U are all but untested against measurement, and in our tests of r²SCAN+rVV10 on others its exfoliation energies lay within the wide scatter of measurements for three crystals and 35% under the one measurement for a fourth, and of gapless layers only graphene has been compared, whose work function it put 0.3 eV too low."}, "notes": ["The layer's values leave out spin–orbit coupling.", "The free layer keeps the order of spins that it has within the crystal, and no other was tried.", "r²SCAN can give a metal moments that the real one lacks, so the layer's may be false, and so may the bands that it has with them.", "The shortest contact between the crystal's layers is S–S.", "The layer was relaxed with about 14 Å of vacuum between its images, keeping its symmetry, and wasn't tested for distortions or unstable vibrations. Its cell is converged to about 0.3% by its stress, with any steps made between relaxations in fixed cells.", "The space group and the ground state are the bulk crystal's, as are the sizes of the errors in the later notes, though their warnings about the method hold for the layer too.", "The remaining notes are on the crystal's structure and ground state.", "Without a U, r²SCAN+rVV10 can turn an insulating sulfide or selenide with moments into a metal, as r²SCAN did GaV₄S₈ in our tests, though most such metals had no gap in HSE06 either.", "r²SCAN+rVV10 can give a metal moments that are too large, or that the real one lacks, and can choose the wrong order."], "structure": {"free_layer": {"layer_group_in_its_standard_setting": "p-3m1", "cell": {"a": 7.24, "b": 7.24, "gamma": 120.0}, "columns": ["element", "x", "y", "height_Å", "moment_within_its_sphere_μB"], "atoms": [["Cr", 0.0, 0.0, 0.0, 2.48], ["Sb", 0.0, 0.5, 0.0, -0.03], ["Sb", 0.5, 0.0, 0.0, -0.03], ["Sb", 0.5, 0.5, 0.0, -0.03], ["S", 0.3333, 0.6667, -1.554, -0.04], ["S", 0.3109, 0.1555, -1.403, -0.07], ["S", 0.8445, 0.1555, -1.403, -0.07], ["S", 0.8445, 0.6891, -1.403, -0.07], ["S", 0.1555, 0.3109, 1.403, -0.07], ["S", 0.1555, 0.8445, 1.403, -0.07], ["S", 0.6891, 0.8445, 1.403, -0.07], ["S", 0.6667, 0.3333, 1.554, -0.04]], "relaxed_in": "r²SCAN+rVV10"}, "bulk_crystal": {"cell": {"a": 7.24, "c": 17.618}, "sites": [["Cr", "3a", 0, 0, 0], ["Sb", "9e", 0.5, 0, 0], ["S", "6c", 0, 0, 0.245], ["S", "18h", 0.1556, 0.8444, 0.0798]], "relaxed_in": "r²SCAN+rVV10", "starting_structure": "a calculated one from the Alexandria database"}}, "values": {"exfoliation_energy_meV_per_Å2": 18.0, "exfoliation_energy_meV_per_atom": 68, "layer_band_gap_eV": 0.0, "layer_states_at_fermi_level_per_eV_per_atom": 0.29, "layer_work_function_eV": 5.51, "layer_magnetic_order": "ferromagnetic", "layer_net_moment_μB_per_formula_unit": 1.95, "layer_thickness_between_outermost_nuclei_Å": 3.11, "layer_strain_when_freed_percent": 0.0, "layer_spacing_in_the_crystal_Å": 5.87, "shortest_contact_between_layers_Å": 3.5}, "ground_state": {"method": "r²SCAN+rVV10", "program": "dft", "energy_above_hull_meV_per_atom": 46, "magnetic_order": "ferromagnetic"}, "run_times": {"this_property": ["r²SCAN+rVV10 single point, 10 runs (12 atoms, spin-polarised): from 13 s (64 k-points, cell with vacuum) to 92 s (768 k-points) on 16 vCPUs (AMD EPYC), summing to 7.6 min.", "r²SCAN+rVV10 relaxation in a fixed cell, 2 runs (12 atoms, 64 k-points, spin-polarised, cell with vacuum, 4 steps): 17 to 18 s each on 16 vCPUs (AMD EPYC).", "r²SCAN+rVV10 single point with band energies, 3 runs (12 atoms, 64 k-points, spin-polarised, cell with vacuum): from 32 s (bands at 75 k-points) to 36 s (bands at 54 k-points) on 16 vCPUs (AMD EPYC), summing to 1.7 min.", "Together these used 2.6 vCPU-hours."]}}